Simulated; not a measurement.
{"formula": "Cu2AlBSe4", "space_group": "I-4", "property": "second-order optical susceptibility", "method": {"name": "r²SCAN perturbation theory to third order, for the electrons at low frequency with the ions held", "program": "The DFT code for the response for the crystal's structure, with our own scripts for the figures over directions", "known_error": "In our tests on 17 crystals with gaps over 1.5 eV in r²SCAN, a main entry was typically 15% from the one measured with infrared light and at worst 3 times it, in NaNO₂, and small entries were far rougher."}, "notes": ["The response has local fields but no excitons, and keeps r²SCAN's own gap, which is about 1.8 eV on its k-mesh, though a mesh can miss the band edges.", "d is half of χ⁽²⁾, in Voigt's notation with x, y and z along a, b and c. Symmetry, and Kleinman's at low frequency, gives the entries that aren't listed, and all change sign in the inverted crystal.", "A powder's d is Kurtz and Perry's root mean square over orientations, which ignores phase matching. The largest d is a size, without its sign.", "Copper's filled 3d levels lie too high in r²SCAN, which often makes the gap far too narrow, so the electrons' response may be several times too large.", "The remaining notes are on the crystal's structure and ground state.", "r²SCAN puts Cu's and Ag's filled d levels too high, so such a compound's gap is typically 0.6 to 1.1 eV too narrow, and can close."], "values": {"powder_d_pm_per_V": 10.3, "largest_d_with_pump_and_harmonic_polarised_alike_pm_per_V": 14.1, "light_polarised_for_that_d": "at θ = 55° from z and φ = 8° from x", "d_pm_per_V": {"d31": -11.8, "d14": -3.16}, "refractive_indices_for_light_polarised": {"across c": 2.808, "along c": 2.791}, "miller_ratio_pm_per_V": 0.032}, "structure": {"cell": {"a": 5.424, "c": 10.442}, "sites": [["Cu", "2a", 0, 0, 0], ["Cu", "2c", 0, 0.5, 0.25], ["Al", "2b", 0, 0, 0.5], ["B", "2d", 0, 0.5, 0.75], ["Se", "8g", 0.222, 0.2754, 0.8645]], "relaxed_in": "r²SCAN", "starting_structure": "a calculated one from the Open Quantum Materials Database"}, "ground_state": {"method": "r²SCAN", "program": "dft", "energy_above_hull_meV_per_atom": 35, "magnetic_order": "none"}, "notes_on_the_results": {"notes": ["Miller's ratio is the powder's d over the cube of the mean linear susceptibility. The run bounds its own numerical error at 0.01 pm/V in an entry of d, which leaves out the errors of the cutoff and the PAW data.", "The structure was relaxed with older ones."]}, "run_times": {"this_property": ["r²SCAN DFPT Raman tensors and χ⁽²⁾ with their ground state (8 atoms, 5×5×5 k-mesh, further k-points of its own for the field's response): 4.1 min on 16 vCPUs (Intel Xeon)."]}}